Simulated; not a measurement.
{"film": "amorphous InGaZnO₄ of low density (5.53 g/cm³)", "defect": "an oxygen vacancy", "method": "Plane-wave PAW DFT in VASP 6.6.1, with the potentials In_d, Ga_d_GW, Zn, O and H, at 450 eV, in a periodic amorphous cell of about 72 metal atoms, made self-consistent at the one k-point (¼, ¼, ¼). Each run begins with a rough one in PBEsol, which in a charged cell gives a BRMIX warning, as it starts from neutral atoms. Every run is a single point at a structure that r²SCAN relaxed in our DFT code, in a cell that a learned potential had quenched. A defect's structure is a minimum from a search about one site. It needn't be the lowest there, nor its charge the stable one. The cell has one defect for about 100 O, and a uniform background cancels any charge. Its O are matched to the perfect film's by the least movement, which also names any vacant site, and a distance from the defect is from the nearest of that site and its H. r²SCAN and LAK are meta-GGAs, and HSE06 is a screened hybrid. A shift is a core electron's binding energy, as XPS sees it, less its element's mean in the perfect cell. An initial-state shift has no hole, and is that of the depth of r²SCAN's 1s level, for the metals too. A shift with the hole comes from the cost in total energy of taking an electron from one atom's O 1s, In 3d, Ga 2p or Zn 2p shell and out of the cell, while the valence electrons relax, without spin, and the atoms and the other core electrons are held. That cost less the 1s level's depth is set against its mean over eight O, or two atoms of that metal, drawn at random from the perfect cell, and the difference is added to the initial-state shift. A defect's cell is aligned with the perfect one on the levels of the half of the atoms that lie furthest from the defect. The atoms described are any hydroxyl's O, the nearest metal to any H on metal and, where electrons are trapped, the nearby metal or pair of metals whose spheres gain most s electrons in r²SCAN. Beside an H, those must also match the metals that hold the electrons in our DFT code. If that leaves no O or no metal, the most changed one is added, which is that within 4 Å whose 1s level the defect moves most, up or down. In, Ga and Zn count as bonded to O within 2.65, 2.35 and 2.5 Å, and to H within 2.45, 2.2 and 2.25, and H to O within 1.3.", "film's_making": "The film is modelled by 8 cubic, periodic and stoichiometric cells of 168 atoms, with no surface and no hydrogen of their own. A learned potential cooled each from a melt, at 10 K/ps from 1,900 to 700 K, in a swollen box that it then released, which left it less dense, with wider voids. r²SCAN relaxed the cells to zero pressure, though a cube keeps a shear stress of about 1 GPa, and aged them: it put a vacancy (neutral, and +2) or a proton at each O, or a hydride beside each metal atom, relaxed, undid that and relaxed again, and kept any form that was over 0.04 eV lower with no O–O or metal–metal bond. A wider search can still find lower ones. A sputtered or ALD film isn't made so, and its structure may differ.", "known_errors": "An initial-state shift can have the wrong sign beside a defect: in our first 450 or so defects, r²SCAN's hole added 0.4 to 1.0 eV at a hydroxyl, and took 0.3 to 1.0 eV from a metal with trapped electrons, 0.2 ± 0.1 from a hydride's metal and 0.1 ± 0.2 from an O beside a vacancy. Beside a charged defect that was alone, with no free carriers, the shifts would be roughly 0.2 eV higher for each positive charge and lower for each negative one, which can be 100% of them, and that isn't added. The few drawn atoms leave the zero of the shifts with a hole unsure by about 0.04 eV, or 8% of a shift of 0.5 eV. In five defects' cells, a cutoff of 600 eV or four k-points moved r²SCAN's shifts by at most 0.01 eV, or 2% of their mean size. Between gases, such shifts were within about 5% of those of PySCF with all electrons, though each metal had only two or three gases. No larger cell was tried, and no second code has repeated a film.", "lab_check": "Against hydroxyls' measured O 1s shifts in eight crystalline hydroxides and oxyhydroxides, r²SCAN's were 14% (0.16 eV) off on average, mostly too small, which passes our bar of 25%. LAK's and HSE06's were 12% off. In amorphous InGaZnO₄, ZnGa₂O₄ and ZnAl₂O₄, seven separations of O 1s from a metal's line, less the same in that metal's own oxide, were 92% (0.23 eV) off in r²SCAN, which misses that bar, though the sources themselves scatter by 0.1 to 0.3 eV. The shifts of metal–metal bonds in GaSe and InSe had the right sign and were 33% too small, but are too few for a test. No shift at a vacancy or a hydride was checked.", "series": "XPS shifts: oxygen vacancies in amorphous InGaZnO₄ of low density (5.53 g/cm³)", "cell": {"name": "cell 3, site 116", "atoms_with_no_defect": "In24 Ga24 Zn24 O96", "side_Å": 13.13, "film's_density_g/cm³": 5.53}, "charge": "+2", "metals_about_the_vacant_site_in_the_perfect_film": "GaZn2", "atoms_within_4_Å_of_the_defect_or_described_below,_by_their_numbers_in_this_cell,_xyz_in_Å": "the vacant site: 0.00 0.00 0.00; O 134: 0.48 2.04 0.56; Zn 60: 1.63 1.25 -0.73; Ga 45: 0.36 0.79 2.10; O 104: 1.98 -0.77 -0.97; Zn 54: 0.64 -2.22 -0.91; O 163: 0.75 -1.02 2.22; O 158: -1.44 0.90 2.36; Zn 53: -0.59 -2.34 1.97; O 100: -0.29 -3.25 0.34; O 78: 1.81 1.56 -2.62; O 114: -0.24 -2.29 -2.81; Ga 47: 3.51 -1.29 0.04; O 80: 1.83 1.39 3.04; Ga 41: -0.29 3.80 0.45; O 136: -2.59 -2.13 2.04; O 119: 3.55 -0.40 1.63; In 9: 2.32 -0.40 -3.18", "atoms": [{"line": "O 1s of atom 104", "is": "the most changed O within 4 Å", "neighbours_(and_how_many_O_each_metal_has)": "Ga at 1.91 Å (4 O), Zn at 1.98 Å (4 O), Zn at 2.06 Å (4 O), In at 2.27 Å (5 O)", "from_the_defect_Å": 2.33, "in_the_perfect_film": "Ga at 1.82 Å (4 O), Zn at 1.99 Å (4 O), In at 2.09 Å (5 O)", "moved_from_there_Å": 0.46, "initial-state_shift_in_r²SCAN_eV": 1.09, "of_which_the_change_from_the_perfect_film_eV": 1.21, "shift_with_the_hole_eV": {"r²SCAN": 0.97, "LAK": 0.98, "HSE06": 1.0}}, {"line": "Ga 2p of atom 45", "is": "the most changed metal within 4 Å", "neighbours": "O at 1.82, 1.84, 1.85 and 1.99 Å; nearest metal Zn at 3.13 Å", "from_the_defect_Å": 2.27, "in_the_perfect_film": "O at 1.83, 1.83, 1.85 and 1.85 Å; nearest metal Zn at 3.03 Å", "moved_from_there_Å": 0.61, "initial-state_shift_in_r²SCAN_eV": 0.07, "of_which_the_change_from_the_perfect_film_eV": 0.74, "shift_with_the_hole_eV": {"r²SCAN": 0.06, "LAK": 0.05, "HSE06": 0.09}}], "other_atoms_within_4_Å": {"columns": "the atom (and its neighbours), its distance from the defect in Å, its initial-state shift in r²SCAN, and the change in that from the perfect film, in eV", "rows": ["O 134 (Ga2Zn, was InGaZn) 2.17 0.61 1.08", "Zn 60 (4 O, was 3 O) 2.18 0.76 0.69", "Zn 54 (4 O) 2.48 0.17 0.54", "O 163 (GaZn2) 2.56 -0.33 0.27", "O 158 (InGaZn) 2.90 -0.05 0.21", "Zn 53 (4 O) 3.11 -0.47 -0.07", "O 100 (GaZn2) 3.28 -0.37 0.09", "O 78 (InZn3) 3.54 0.34 0.21", "O 114 (GaZn3) 3.63 0.44 -0.05", "Ga 47 (4 O) 3.74 0.41 0.46", "O 80 (Ga2Zn) 3.81 -0.18 0.08", "Ga 41 (4 O) 3.83 0.09 0.45", "O 136 (InZn3) 3.92 -0.01 -0.01", "O 119 (Ga3) 3.93 -0.04 0.11", "In 9 (5 O) 3.96 0.36 0.46"]}, "initial-state_shifts_in_r²SCAN_of_the_cell's_95_O": {"mean_change_from_the_perfect_film_of_the_10_within_4_Å_eV": 0.32, "greatest_eV": {"here": 1.19, "at_the_same_sites_in_the_perfect_film": 0.8}, "number_over_+0.8_eV": {"here": 3, "at_the_same_sites_in_the_perfect_film": 1}}, "rough_addition_to_the_shifts_beside_the_defect_if_it_were_alone,_with_no_background_or_free_carriers,_as_a_point_charge_in_the_film's_calculated_static_permittivity_eV": 0.46, "mean_seconds_for_one_hole_on_16_vCPUs,_with_the_last_two_starting_from_r²SCAN's_orbitals": {"the start in PBEsol": 412, "r²SCAN": 481, "LAK": 540, "HSE06": 2721}, "run_times": ["r²SCAN ground state, with core levels and field gradients, in VASP, 2 runs (167 to 168 atoms): 673 to 896 s each on 16 vCPUs (AMD EPYC, Intel Xeon).", "single points with a core hole in r²SCAN, then LAK, then HSE06, in VASP, 2 runs (167 atoms): 3,508 to 4,804 s each on 16 vCPUs (Intel Xeon).", "LAK ground state, with core levels and field gradients, in VASP (167 atoms): 741 s on 16 vCPUs (Intel Xeon).", "HSE06 ground state, with core levels and field gradients, in VASP (167 atoms): 2,817 s on 16 vCPUs (Intel Xeon)."]}